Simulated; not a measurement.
{"formula": "Sc2Au4ZnIn", "space_group": "R-3m", "property": "Mössbauer parameters", "of": {"nucleus": "197Au"}, "method": {"name": "r²SCAN", "program": "dft", "known_error": "Those of linear gold(I) were 11 to 38% too small, and those of square-planar gold(III) up to 1.9 mm/s off, most of all where the measured one is near zero."}, "notes": ["Spin–orbit coupling is left out, which can move the gradients at and beside Au and In. In our tests it moved some heavy elements' by next to nothing, and Bi's in Bi₂Se₃ by over half.", "The line was fitted to shifts from −1.47 to +2.45 mm/s, so one outside that range may be further off."], "structure": {"cell": {"a": 4.694, "c": 23}, "sites": [["Sc", "6c", 0, 0, 0.2497], ["Au", "6c", 0, 0, 0.119], ["Au", "6c", 0, 0, 0.3711], ["Zn", "3a", 0, 0, 0], ["In", "3b", 0, 0, 0.5]], "relaxed_in": "r²SCAN", "starting_structure": "a calculated one from the Alexandria database"}, "values": {"sites": {"Au1": {"isomer_shift_mm_per_s": null, "quadrupole_splitting_mm_per_s": -0.27, "Vzz_1e21_V_per_m2": -2.52, "asymmetry": 0, "Vzz_axis": "along c (along its bonds to Sc and Zn)"}, "Au2": {"isomer_shift_mm_per_s": null, "quadrupole_splitting_mm_per_s": 0.2, "Vzz_1e21_V_per_m2": 1.91, "asymmetry": 0, "Vzz_axis": "along c (along its bonds to In and Sc)"}}}, "ground_state": {"method": "r²SCAN", "program": "dft", "energy_above_hull_meV_per_atom": 27, "magnetic_order": "none"}, "notes_on_the_results": {"notes": ["The parameters are for atoms at rest. Velocities are for the γ ray of 77.3 keV. The splitting has the sign of eQVzz, for the ground level's tabulated quadrupole moment Q of +547 mb (Stone, IAEA, INDC(NDS)-0833, 2021). A site's number counts its element's sites in the structure's order.", "At Au1 the isomer shift comes out as +4.80 mm/s.", "At Au2 the isomer shift comes out as +4.12 mm/s.", "By Löwdin's projections in the DFT code, Au1's d orbitals hold 9.64 electrons, and dxy + dx²−y² − (dxz + dyz)/2 − dz² is −0.03, with z along the axis of Vzz; Au2's d orbitals hold 9.68 electrons, and dxy + dx²−y² − (dxz + dyz)/2 − dz² is +0.03, with z along the axis of Vzz. These counts move charge from anions to cations, so they compare only between sites with like neighbours, and to about 0.03 electron. A positive imbalance makes Vzz more positive, but uneven p orbitals, which aren't counted, often outweigh it.", "The isomer shift is against a source in Pt, from the density at the nucleus by a straight line that is fitted to the measured shifts of 12 sites. It misses those by nearly a fifth of their range, so the shift isn't given as a value."]}, "run_times": {"this_property": ["r²SCAN single point with electric field gradients (8 atoms, 2,916 k-points): 65 s on 4 vCPUs (Intel Xeon).", "r²SCAN single point with electric field gradients on a coarser k-mesh as a check (8 atoms, 1,372 k-points): 25 s on 4 vCPUs (Intel Xeon).", "r²SCAN single point (8 atoms, 784 k-points): 25 s on 4 vCPUs (AMD EPYC).", "Together these used 7.7 vCPU-minutes."]}}